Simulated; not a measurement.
{"material": "amorphous Ti₇₀Nb₃₀ oxide", "family": "optical oxide films and glasses", "design": {"base": "Ti", "second": "Nb", "second_percent": 30, "third": null, "third_percent": 0, "fourth": null, "fourth_percent": 0}, "nominal_atomic_percent": {"Nb": 9.52, "O": 68.25, "Ti": 22.22}, "method": "One cell of this glass, which learned potentials quenched from the melt and DFT then relaxed. One cell's values scatter about the glass's. Springs kept the hot anions from pairing. So fast a quench leaves more disorder than a real glass has, and the composition may really crystallise or unmix. VASP then calculated the cells in r²SCAN+rVV10 at one k-point, without spin. A learned potential proposes how the ions follow a strain or a field, and directions in which it slides are pinned. That can leave one cell's modulus a fifth too high. The moduli are Voigt's averages, an upper bound. Neighbours are counted within 1.32 times the cation's usual distance to its three nearest anions, and their means are over the cations. The mean bond length averages each kind of bond's median. The formation energy is from the elements' crystals and molecules, with no correction. The electrons' responses are plain r²SCAN's. The spectrum is of independent electrons on a finer mesh, with the empty bands raised by HSE06's shift. Tauc's line is fitted where α is 30,000 to 200,000 per cm, and no gap is given where it ends well below the cells' lowest transitions. The index is at 633 nm, from ε∞ in a finite field, with that spectrum's dispersion.", "check_against_measurements": {"summary": "Against measurements on dense films and bulk glasses of oxides and oxynitrides, this method's mean error, and its root-mean-square error in a change, were: density 1% low and 5% (45 cases); Young's modulus 18% low and 21% (29 cases); index 1% high and 3% (34 cases); dielectric constant κ 3% low and 37% (76 cases); Tauc gap 13% low and 23% (31 cases, and 1 with no value). Over amorphous materials of all sorts, they were 1% high and 2% for 50 bond lengths, and 1% high and 13% for 53 coordination numbers. No formation energy or thermal conductivity was compared.", "properties": {"density": {"bar": "met", "least_change_taken_as_resolved": "12%"}, "Young's modulus": {"bar": "missed, with an error in a change of 21% (23% among films), against a bar of 11% and 64% for predicting no change", "least_change_taken_as_resolved": "26%"}, "refractive index": {"bar": "missed, with an error in a change of 4.1% among films, against a bar of 3.5% and 19% for predicting no change", "least_change_taken_as_resolved": "7%"}, "dielectric constant κ": {"bar": "missed, with an error in a change of 37% (45% among films), against a bar of 15% and 90% for predicting no change", "least_change_taken_as_resolved": "57%"}, "Tauc gap": {"bar": "missed, with an error in a change of 23%, against a bar of 9% and 39% for predicting no change", "least_change_taken_as_resolved": "26%"}, "mean bond length": {"bar": "missed, with an error in a change of 2.7% among films, against a bar of 2% and 22% for predicting no change", "least_change_taken_as_resolved": "4%"}, "mean coordination number": {"bar": "missed, with an error in a change of 13% (15% among films), against a bar of 10% and 69% for predicting no change", "least_change_taken_as_resolved": "17%"}}}, "atoms_in_the_cell": {"Nb": 10, "O": 71, "Ti": 23}, "density_g_per_cm3": 4.096, "youngs_modulus_gpa": 110.57, "mean_coordination": 5.576, "mean_bond_length_angstrom": 1.958, "formation_energy_ev_per_atom": -3.134, "static_dielectric_constant": 25.543, "refractive_index": 2.326, "tauc_gap_ev": 4.136, "bulk_modulus_gpa": 99.011, "shear_modulus_gpa": 42.078, "electronic_dielectric_constant": 5.097, "hse06_gap_between_levels_at_gamma_ev": 4.096, "failures": [], "structure_from_the_learned_potential": {"cubic_cell_side_angstrom": 10.862, "positions_angstrom": {"Nb": [[3.562, 2.12, 2.057], [6.003, 3.464, 8.444], [4.034, 7.036, 1.785], [9.766, 1.207, 4.372], [5.61, 4.872, 3.697], [3.346, 4.661, 9.501], [5.633, 0.023, 8.739], [6.879, 5.378, 0.125], [9.146, 4.771, 8.073], [8.635, 8.452, 4.28]], "O": [[1.759, 9.387, 3.082], [7.528, 3.521, 7.173], [4.426, 8.807, 2.695], [10.074, 3.182, 8.642], [1.908, 3.115, 2.085], [6.313, 0.607, 2.106], [6.184, 1.981, 9.489], [1.589, 4.779, 4.423], [3.182, 8.52, 0.648], [10.478, 9.286, 4.312], [7.438, 4.594, 3.514], [7.152, 3.367, 1.103], [2.605, 6.166, 2.444], [8.376, 0.969, 0.336], [0.113, 7.498, 1.822], [3.144, 6.043, 6.34], [6.806, 6.902, 10.042], [1.466, 1.091, 8.06], [9.095, 0.628, 6.24], [4.87, 6.758, 8.435], [9.914, 9.97, 8.531], [10.359, 4.745, 3.077], [7.928, 6.323, 7.661], [2.202, 3.255, 9.988], [8.92, 8.867, 2.394], [3.223, 0.461, 6.396], [10.082, 5.487, 9.513], [1.261, 9.722, 6.53], [9.13, 6.697, 4.381], [9.793, 3.276, 0.662], [5.452, 1.933, 7.009], [5.22, 10.323, 4.997], [0.81, 7.61, 10.21], [8.827, 2.691, 5.069], [10.078, 4.981, 6.427], [4.677, 2.153, 0.665], [3.75, 0.741, 9.103], [2.605, 0.568, 0.927], [9.082, 2.215, 2.689], [3.282, 2.526, 5.106], [8.585, 5.63, 1.045], [0.723, 5.106, 0.633], [3.547, 6.195, 10.857], [3.773, 0.6, 3.157], [5.667, 7.711, 6.246], [7.559, 4.379, 9.397], [6.772, 8.767, 3.83], [5.016, 4.48, 5.347], [5.603, 5.84, 1.543], [8.334, 10.734, 4.049], [5.268, 4.422, 10.081], [7.277, 0.607, 7.707], [0.746, 7.122, 5.307], [4.477, 9.612, 7.858], [3.298, 8.463, 5.319], [6.41, 1.587, 4.716], [5.962, 10.627, 10.478], [7.017, 9.192, 8.378], [4.205, 3.989, 7.927], [4.536, 3.577, 2.885], [4.903, 6.667, 3.719], [1.805, 3.577, 6.868], [2.534, 8.235, 8.135], [9.336, 8.023, 10.49], [10.644, 0.48, 2.705], [0.592, 1.485, 5.127], [10.594, 10.217, 0.629], [8.491, 8.813, 6.143], [2.176, 5.878, 8.872], [0.416, 1.686, 10.586], [1.686, 10.052, 9.616]], "Ti": [[0.127, 3.599, 10.196], [10.628, 9.224, 9.98], [1.368, 8.785, 5.047], [8.534, 10.086, 7.42], [10.659, 5.645, 4.863], [6.578, 10.775, 3.707], [2.527, 7.556, 9.878], [10.206, 6.647, 0.414], [5.033, 8.443, 4.664], [9.972, 1.312, 1.086], [2.907, 4.379, 5.68], [1.818, 1.812, 6.419], [8.627, 3.922, 2.193], [10.638, 9.303, 2.329], [6.609, 7.425, 8.126], [2.586, 10.179, 7.839], [4.602, 1.299, 5.502], [6.638, 1.489, 0.552], [3.088, 9.973, 2.066], [3.887, 7.458, 7.05], [7.575, 1.903, 6.214], [2.107, 1.008, 9.95], [1.239, 4.765, 2.382]]}}, "structure_relaxed_by_dft": {"cubic_cell_side_angstrom": 10.867, "positions_angstrom": {"Nb": [[3.57, 2.128, 2.031], [6.027, 3.458, 8.438], [4.037, 7.054, 1.78], [9.772, 1.184, 4.379], [5.619, 4.887, 3.649], [3.364, 4.675, 9.499], [5.619, 10.819, 8.805], [6.885, 5.356, 0.131], [9.167, 4.766, 8.088], [8.643, 8.474, 4.296]], "O": [[1.766, 9.394, 3.1], [7.613, 3.496, 7.218], [4.434, 8.832, 2.694], [10.107, 3.183, 8.665], [1.916, 3.139, 2.057], [6.36, 0.64, 2.096], [6.206, 1.944, 9.451], [1.567, 4.78, 4.412], [3.161, 8.543, 0.659], [10.479, 9.31, 4.325], [7.454, 4.592, 3.509], [7.165, 3.352, 1.094], [2.612, 6.175, 2.441], [8.394, 0.989, 0.295], [0.105, 7.478, 1.87], [3.111, 6.019, 6.361], [6.788, 6.876, 10.043], [1.496, 1.111, 8.084], [9.088, 0.651, 6.27], [4.846, 6.717, 8.426], [9.871, 10.01, 8.558], [10.343, 4.737, 3.079], [7.89, 6.272, 7.659], [2.213, 3.259, 9.99], [8.927, 8.88, 2.403], [3.306, 0.508, 6.47], [10.073, 5.497, 9.541], [1.299, 9.789, 6.508], [9.135, 6.71, 4.388], [9.826, 3.275, 0.697], [5.511, 2.134, 6.896], [5.22, 10.334, 4.99], [0.793, 7.62, 10.246], [8.837, 2.693, 5.057], [10.119, 5.019, 6.452], [4.692, 2.137, 0.637], [3.77, 0.706, 9.122], [2.598, 0.568, 0.923], [9.075, 2.189, 2.701], [3.274, 2.524, 5.079], [8.591, 5.624, 1.055], [0.73, 5.124, 0.637], [3.581, 6.241, 10.845], [3.796, 0.615, 3.145], [5.651, 7.715, 6.258], [7.582, 4.357, 9.423], [6.775, 8.766, 3.85], [4.983, 4.504, 5.289], [5.605, 5.843, 1.562], [8.333, 10.718, 4.077], [5.279, 4.4, 10.092], [7.134, 0.54, 7.593], [0.755, 7.148, 5.286], [4.45, 9.536, 7.921], [3.295, 8.457, 5.333], [6.414, 1.583, 4.672], [5.974, 10.573, 10.526], [7.02, 9.162, 8.419], [4.212, 4.002, 7.933], [4.539, 3.583, 2.843], [4.9, 6.692, 3.715], [1.807, 3.56, 6.853], [2.483, 8.208, 8.126], [9.32, 8.022, 10.501], [10.646, 0.47, 2.703], [0.598, 1.478, 5.121], [10.599, 10.213, 0.63], [8.475, 8.812, 6.171], [2.151, 5.876, 8.91], [0.423, 1.684, 10.591], [1.676, 10.043, 9.606]], "Ti": [[0.151, 3.614, 10.22], [10.599, 9.227, 9.982], [1.388, 8.813, 5.037], [8.493, 10.102, 7.421], [10.66, 5.671, 4.871], [6.577, 10.776, 3.694], [2.505, 7.573, 9.887], [10.204, 6.652, 0.445], [5.038, 8.44, 4.674], [9.968, 1.309, 1.075], [2.901, 4.378, 5.657], [1.841, 1.797, 6.416], [8.688, 3.925, 2.249], [10.646, 9.313, 2.339], [6.595, 7.399, 8.137], [2.602, 10.167, 7.864], [4.624, 1.328, 5.476], [6.657, 1.558, 0.556], [3.092, 9.988, 2.065], [3.861, 7.445, 7.06], [7.566, 1.922, 6.193], [2.085, 1.013, 9.943], [1.249, 4.777, 2.386]]}}, "run_times": ["melt and quench on the learned potential PET-MAD-S 1.6, 6 runs (101 to 104 atoms): 8,950 to 13,289 s each on 4 vCPUs (AMD EPYC).", "r²SCAN+rVV10 relaxation in VASP, 6 runs (101 to 104 atoms): 556 to 5,742 s each on 16 vCPUs (AMD EPYC, Intel Xeon).", "r²SCAN response to a field in VASP, 4 runs (101 to 104 atoms): 2,069 to 2,973 s each on 16 vCPUs (AMD EPYC, Intel Xeon).", "r²SCAN+rVV10 force constants in VASP, 4 runs (101 to 104 atoms): 619 to 1,450 s each on 16 vCPUs (AMD EPYC, Intel Xeon).", "r²SCAN+rVV10 elastic constants in VASP, 6 runs (101 to 104 atoms): 1,259 to 3,714 s each on 16 vCPUs (AMD EPYC, Intel Xeon).", "HSE06 levels in VASP, 4 runs (101 to 104 atoms): 225 to 266 s each on 16 vCPUs (AMD EPYC, Intel Xeon).", "r²SCAN optical spectrum in VASP, 4 runs (101 to 104 atoms): 647 to 1,047 s each on 16 vCPUs (AMD EPYC, Intel Xeon)."]}